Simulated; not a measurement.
{"formula": "Ce4N2SCl", "space_group": "P2/m", "property": "relaxed structure and formation energy", "method": {"name": "r²SCAN", "program": "dft", "known_error": "On compounds other than oxides and halides in our tests, it missed measured formation enthalpies by 0.06 eV per atom and volumes by 1.6% on average. Its competing phases and elements may have used any of our builds. Put on one zero, their energies agreed within 0.13 meV per atom in nine of ten, but about one magnetic run in fifty ended in another state."}, "notes": ["A learned potential took the relaxation's first steps, and DFT finished it. No distortion of lower symmetry was looked for, except any that an order of spins or orbitals brings, so the crystal may be unstable against one.", "The hull is built from a list of measured and predicted phases of these elements, in the same method. Most of those were relaxed by a learned potential and then loosely by DFT, which in a few left the potential's cell as it was.", "The states at the Fermi level are averaged over about 0.1 eV.", "A label such as Ce1 counts that element's sites, in the structure's order.", "The formation energy is relative to fcc Ce, N₂ molecules, orthorhombic S₈ and Cl₂ molecules.", "Our list of phases has no other structure of this formula, so none was compared.", "r²SCAN leaves the 4f electron of trivalent Ce at the Fermi level, which can make an insulator a metal. A partly filled 4f shell has several states in r²SCAN, and a calculation can end in one that is up to 0.1 eV per atom above the lowest.", "r²SCAN can give a metal moments that are too large, or that the real one lacks, and can choose the wrong order.", "The moment on Ce is the spin alone, without the orbital moment, which opposes the spin and is usually larger."], "caution": "Some of these results are doubtful; see the notes after them.", "values": {"formation_energy_eV_per_atom": -1.9, "energy_above_hull_meV_per_atom": 20, "cohesive_energy_eV_per_atom": 5.62, "band_gap_eV": 0.0, "states_at_fermi_level_per_eV_per_atom": 0.81, "unenhanced_sommerfeld_coefficient_mJ_per_K2_per_mol_of_atoms": 1.92, "density_g_per_cm3": 6.69, "volume_Å3_per_atom": 20.36, "magnetic_order": "ferrimagnetic", "kind_of_order_is_decided_in_this_method": false, "net_moment_μB_per_formula_unit": 0.17, "dimensions_of_bonding": 3, "is_polar": false, "nearest_neighbours_Å": {"Ce–N": 2.54, "Ce–S": 2.93, "Ce–Cl": 2.96}, "neighbours": {"Ce1": "3 N (1 at 2.54 and 2 at 2.57 Å), 2 S at 2.93 Å and 1 Cl at 2.96 Å [CeN₃S₂Cl octahedron, angles 79 to 94°]", "Ce2": "3 N (2 at 2.54 and 1 at 2.56 Å), 1 S at 2.94 Å, 2 Cl at 2.96 Å and 3 Ce (1 at 3.42 and 2 at 3.46 Å) [CeN₃SCl₂ octahedron, angles 79 to 95°]", "N1": "6 Ce at 2.54 Å", "N2": "6 Ce (2 at 2.56 and 4 at 2.57 Å)", "S": "6 Ce (4 at 2.93 and 2 at 2.94 Å)", "Cl": "6 Ce at 2.96 Å"}, "lowest_mixture_of_other_formulas": [{"formula": "Ce3N2Cl", "space_group": "P6_3/mmc", "share_of_atoms": 0.75, "formation_energy_eV_per_atom": -1.778, "structure_is_by_analogy": true}, {"formula": "CeS", "space_group": "Fm-3m", "share_of_atoms": 0.25, "formation_energy_eV_per_atom": -2.349, "structure_is_from": "the Materials Project"}], "energy_above_that_mixture_meV_per_atom": 20}, "structure": {"cell": {"a": 6.482, "b": 3.746, "c": 7.048, "beta": 107.9}, "sites": [["Ce", "2m", 0.2614, 0, 0.7962], ["Ce", "2n", 0.2301, 0.5, 0.2], ["N", "1a", 0, 0, 0], ["N", "1e", 0.5, 0.5, 0], ["S", "1f", 0, 0.5, 0.5], ["Cl", "1g", 0.5, 0, 0.5]], "relaxed_in": "r²SCAN", "before_relaxation": {"source": "a calculated one from the Alexandria database", "space_group": "P2/m", "cell": {"a": 6.373, "b": 3.689, "c": 6.906, "beta": 107.98}, "sites": [["Ce", "2m", 0.2605, 0, 0.7911], ["Ce", "2n", 0.2325, 0.5, 0.2052], ["N", "1a", 0, 0, 0], ["N", "1e", 0.5, 0.5, 0], ["S", "1f", 0, 0.5, 0.5], ["Cl", "1g", 0.5, 0, 0.5]]}}, "notes_on_the_results": {"notes": ["Another order lies about as low in the rougher runs, and the net moment is small, so the kind of order isn't decided.", "Through its 3 N, 2 S and 1 Cl, Ce1 shares edges with 12 Ce, and corners with 6 Ce (Ce–N/S/Cl–Ce 180°). Through its 3 N, 1 S and 2 Cl, Ce2 shares edges with 12 Ce, and corners with 6 Ce (Ce–N/S/Cl–Ce 180°)."]}, "run_times": {"relaxation_and_ground_state": ["The learned potential PET-MAD, first guess at the structure, which DFT may not use (8 atoms): 11 s on 4 vCPUs (AMD EPYC).", "r²SCAN single point, 10 runs (8 atoms): from 15 s (200 k-points, light settings) to 82 s (200 k-points, spin-polarised, light settings) on 4 vCPUs, summing to 6.5 min.", "r²SCAN single point, 36 runs (spin-polarised): from 8 s (8 atoms, 240 k-points, light settings) to 78 s (16 atoms, 384 k-points) on 16 vCPUs, summing to 15 min.", "r²SCAN relaxation, 4 runs (spin-polarised): from 29 s (8 atoms, 240 k-points, 6 steps) to 1.9 min (16 atoms, 384 k-points, 5 steps) on 16 vCPUs (Intel Xeon), summing to 5.3 min.", "r²SCAN single point with band energies (8 atoms, 768 k-points, bands at 384 k-points, spin-polarised): 44 s on 16 vCPUs (Intel Xeon).", "Together these used 6.2 vCPU-hours."]}}